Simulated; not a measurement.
{"formula": "K2Mg(SO4)2·6H2O", "space_group": "P2_1/c", "property": "refractive index and optical absorption", "method": {"name": "r²SCAN by independent particles, moved to HSE06's gap, without excitons, local fields, phonons or spin–orbit coupling", "program": "dft", "known_error": "In our tests on 54 crystals with direct gaps over 1.2 eV, it missed the refractive index measured below the gap by 3% on average, while Abbe numbers were about a quarter too high, and absorption near the edge was often only half the measured."}, "notes": ["The onsets share the error of HSE06's gap. In our tests on 19 crystals other than halides to which it gave over 6 eV, HSE06 missed the measured gap, mostly an edge of absorption, by 0.65 eV on average, and was usually too narrow.", "The remaining notes are on the crystal's structure and ground state.", "The gap in r²SCAN is typically 20 to 30% too narrow, by our tests."], "structure": {"cell": {"a": 6.131, "b": 12.131, "c": 9.009, "beta": 104.36}, "sites": [["K", "4e", 0.3408, 0.1582, 0.6329], ["Mg", "2a", 0, 0, 0], ["H", "4e", 0.0048, 0.6914, 0.6426], ["H", "4e", 0.0751, 0.6014, 0.7694], ["H", "4e", 0.0906, 0.1235, 0.2519], ["H", "4e", 0.3217, 0.0859, 0.2218], ["H", "4e", 0.3362, 0.6453, 0.5261], ["H", "4e", 0.342, 0.5605, 0.3959], ["S", "4e", 0.2791, 0.6337, 0.088], ["O", "4e", 0.0289, 0.1157, 0.8314], ["O", "4e", 0.0554, 0.6708, 0.1058], ["O", "4e", 0.1676, 0.1086, 0.1711], ["O", "4e", 0.2536, 0.5757, 0.9407], ["O", "4e", 0.296, 0.5694, 0.4918], ["O", "4e", 0.3841, 0.5573, 0.2146], ["O", "4e", 0.4305, 0.7303, 0.0951]], "relaxed_in": "r²SCAN", "starting_structure": "a measured one from the Crystallography Open Database"}, "values": {"refractive_index_at_long_wavelengths": 1.49, "electronic_permittivity": 2.21, "refractive_index_at_589_nm": 1.49, "refractive_index_at_589_nm_by_polarisation": {"nearly perpendicular to the bc plane": 1.49, "along b": 1.49, "at 3° from c": 1.5}, "birefringence_at_long_wavelengths": 0.012, "birefringence_at_589_nm": 0.012, "abbe_number": 87, "onset_of_direct_absorption_at_1_per_μm_eV": 8.05, "onset_above_band_gap_eV": 0.91, "onset_of_direct_absorption_at_10_per_μm_eV": 9.16, "direct_absorption_at_589_nm_per_μm": 0, "efficiency_of_an_ideal_solar_cell_0.5_μm_thick_by_direct_absorption_percent": 0.0}, "measured": ["Measured: refractive index 1.4629 (picromerite, at 589 nm).", "Measured: refractive index 1.4629 (picromerite, at 589 nm, anisotropic crystal).", "Measured: size of the birefringence 0.015 (picromerite)."], "ground_state": {"method": "r²SCAN", "program": "dft", "energy_above_hull_meV_per_atom": 0, "magnetic_order": "none"}, "notes_on_the_results": {"notes": ["Every transition is moved up by 1.20 eV, which makes the least direct gap 7.13 eV, as in HSE06. That is also its band gap.", "The transition across r²SCAN's least direct gap, at Γ, is forbidden or nearly so: its Kane energy 2|p|²/m is under 0.01 eV. The first transition at that point whose mean Kane energy is 1 eV or more lies 1.66 eV higher.", "Direct absorption that is under 1 per μm, but can still matter in a thick piece, begins at the least direct gap of 7.13 eV.", "Some polarisation reaches 1 per μm at 7.98 eV, and at 8.56 eV all of them do, a spread of 0.58 eV. The first polarisation lies along b and the last at 28° from c, 90° apart.", "Up to 14 eV, the mean ε₂, smoothed by 0.1 eV, has peaks of 1.9 at 11.4 eV and 2.1 at 13.6 eV."]}, "run_times": {"this_property": ["HSE06 single point with band energies (62 atoms, 12 k-points, bands at 7 k-points): 55 s on 32 vCPUs (Intel Xeon).", "r²SCAN single point with independent-particle optics (62 atoms, 36 k-points, 18-point k-mesh for the optics, 300 bands, k·p interpolation between the k-points): 55 s on 16 vCPUs (AMD EPYC).", "r²SCAN single point with independent-particle optics (62 atoms, 36 k-points, 1 k-point for the optics, 111 empty bands): 18 s on 16 vCPUs (AMD EPYC).", "Together these used 49 vCPU-minutes."]}}